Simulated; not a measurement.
{"title": "A matched pair for the selective deposition of Ru: Ru(EtCp)₂, with PhNMe₂ as the inhibitor, on Cu(111) and on SiOCH", "precursor": "Ru(EtCp)₂ [bis(ethylcyclopentadienyl)ruthenium]", "inhibitor": "PhNMe₂ [N,N-dimethylaniline]", "series": ["Selective deposition: Ru(EtCp)₂ [bis(ethylcyclopentadienyl)ruthenium], after each inhibitor, on two surfaces. The first is bare Cu(111), and the second is methylated amorphous SiO₂ (a model of SiOCH), with 2.8 Si–CH₃ and 1.4 OH per nm²"], "method": "Plane-wave PAW DFT, on periodic slabs. Learned potentials quenched any glass and proposed the poses and paths, and r²SCAN+rVV10 refined the lowest, so it gives the structures, bond lengths and charges. The other functionals' energies are single points on those structures, with hybrids only where the slab has a gap. A lower pose or path may exist, and only a few sorts of first reaction were searched. On a layer those were up to three sorts at what is left of the surface, and one attack on the inhibitor.", "known_errors": "Such calculations failed our test of whether they predict a measured selectivity. A kinetic rule, which we fixed beforehand, turned their energies into a call of growth on one surface, on the other, or with no selectivity. It was right for 22 of 50 published cases (44%), where always saying “no selectivity” is right for 25. Of the 25 selective cases it got 6 and had 3 backwards, and it called 9 of the other 25 selective. Where all the functionals agreed it was right for 19 of 38. On 24 further cases it got 11, as does that same guess. This tests the slabs, the energies and that rule together, and says nothing of any one energy's accuracy. The simpler comparisons of rates that are given here weren't tested themselves, and neither they nor the methods' agreement should be read as a forecast of whether or where a film grows. Each surface is one small, ideal patch, which is taken to stay as it is. A rate is that of the most reactive site that was found, however scarce, so a face with few such sites can seem as reactive as one with many. Steps, grain boundaries, dirt, later reactions, the precursor's decomposition in the gas and the growth of nuclei are left out, so a ratio of first steps' rates isn't a film's selectivity. This method's transition states missed our check against measurements: r²SCAN+rVV10 put 18 of 19, mostly of small molecules on silicon and metals, lower against the gas than experiments do, and was off by 0.38 eV on average (76% of their mean size, or 3.7 decades in a rate at 250 °C), and rev-vdW-DF2 by 0.30 eV (59%). A second check judged r²SCAN+rVV10's mean errors by pass marks that we fixed beforehand. Its measurements are mostly of small molecules, and its desorptions mostly of weakly bound ones, near 200 K. The 55 free-energy barriers to desorption from metals were 22% off, mostly too high, which passes, but is no better than guessing one value for all (rev-vdW-DF2 was 30% off, mostly too low, and misses). Without Au and Ag r²SCAN+rVV10's error is 32%, which would miss. The 31 on bare oxides and graphite were 18% off, which passes (rev-vdW-DF2 was 29% off, and misses). The 20 prefactors of desorption were 1.5 decades off, mostly too high, which only just passes, but is no better than guessing one value for all. The 16 free-energy barriers to a first reaction on metals were 26% off, mostly too low, which misses (rev-vdW-DF2 was 26% off, mostly too low, and misses). The 14 free-energy barriers to a layer's decomposition on metals were 51% off, mostly too high, which misses, and is no better than guessing one value for all (rev-vdW-DF2 was 50% off, and misses). The worst was four times too high, in a perfect layer that left its fragments no free site, and 3 more layers gave no value. The 10 chances that a precursor reacts at a collision were 4.2 decades off, too high in 8, which misses, and is no better than guessing one value for all (rev-vdW-DF2 was 4.0 decades off, too high in 8, and misses). About half of those references are our estimates from the dose that saturates a face, whereas the calculation is for its best site. The 12 chances that H₂ or CH₄ reacts at a collision with a metal were 1.6 decades off, too high in 12, which passes (rev-vdW-DF2 was 1.0 decades off, too high in 10, and passes). The 43 full layers' densities were 27% off, which misses. On metals the outcome was right for 42 of 43 molecules that react on heating, and 18 of 27 that leave whole, which misses. Another 5 of its slowest cases hadn't ended. No rate was checked for a precursor of Mo, Ru or Hf, on a native oxide, or for any precursor on a layer. The SiOCH slab may not be in its lowest form. ", "definitions": "Energies are electronic ones, in eV, with no zero-point term. A binding energy, a top and a reaction energy count from the surface and the molecule apart, and are negative where they lie lower. A reaction's top is its highest saddle, or what stands in for one, and its products may lie higher still. Its barrier is that top above the whole molecule's bound state, as it's given. No barrier was searched between that state and the gas or a path's start, so the desorption barrier is taken as the binding's size. A reaction's values are those of the site where its path was followed, and its product may lie lower at another. A table of the fastest reaction's rates takes each method's own fastest at each temperature. But on a layer each reaction's way in from the gas was followed too, and gives the top where it's the harder step. A star marks what is bound to the surface, and ·H a molecule or ligand that has taken up a hydrogen.", "rates": {"about": "Rates are by transition-state theory, from each named method's energies on r²SCAN+rVV10's structures, with a value for each temperature. The spread is the range of the methods' logarithms. rev-vdW-DF2 and optB88-vdW are close kin, so their agreement shows little. Gases are ideal, with their translation, rigid rotation, symmetry number and spin. Calculated vibrations are r²SCAN+rVV10's harmonic ones, of the whole molecule and of the surface's light atoms that it engages. A small imaginary one counts as real, and any under 50 cm⁻¹ is raised to that. Estimated vibrations come from a rule of ours, which turns a gas's rigid motions into soft vibrations and is fitted to calculated ones, so their prefactors are only typical ones. On 919 calculated states, most of them outside that fit, it misses the free energy's thermal part by 12% on average (about 13-fold in a rate at 280 °C), and by far more with bulky ligands, so it's shifted to match a like calculated state where there is one. Every site is taken to cover 0.2 nm², to match the calculated one, to ignore its neighbours and to trap each molecule that strikes it while it's empty. Desorption follows from that by detailed balance. “At once” marks a constant over kT/h, about 10¹³ s⁻¹, where this theory fails and no spread is given. A reaction's rate is how fast an unreacted site is converted for good, if that were its only reaction. A product can fall back until its by-product leaves, or until a further step uses it up, which is assumed to take a second. Only the time that a site spends unreacted is counted, so a rate can exceed that step's. An H atom that splits off an arriving molecule on a metal is assumed not to return. The rate includes the wait for a molecule, so it can't exceed the collisions, and methods that all reach that limit may still differ on the barrier. Tunnelling, other conformers and a weakly bound molecule's free gliding are left out, so the spread isn't the whole error. These are single steps on an ideal face, and not rates of growth.", "celsius": [150, 250, 350], "pressures_Pa": {"precursor": 10, "inhibitor": 100}}, "surfaces": {"Cu(111)": {"is": "bare Cu(111)", "work_function_eV": {"r²SCAN+rVV10": 4.93}}, "SiOCH": {"is": "methylated amorphous SiO₂ (a model of SiOCH), with 2.8 Si–CH₃ and 1.4 OH per nm²", "note": "This is one patch of 1.5 nm² of one glass, whose sites differ from each other and from other patches'. It has strained small rings, and hollows about 5 Å deep. Its methyls are all on top, where a real low-k film also has them inside, and often pores.", "slab's_band_edges_from_the_vacuum_eV": {"r²SCAN+rVV10": {"highest_filled": -7.73, "lowest_empty": -1.43}, "HSE06-D3(BJ)": {"highest_filled": -8.57, "lowest_empty": -1.24}}}}, "precursor_on_the_clean_surfaces": {"Cu(111)": {"cell": "0.88 nm², 64 atoms before the gas, 4×4 k-points and 510 eV", "whole_molecule": {"held_by": "no bond or hydrogen bond, going by distances", "shortest_distances_Å": {"its H to the face's Cu": 2.29}, "bader_charge_of_the_bound_molecule_e": -0.06, "binding_energy_eV": {"r²SCAN+rVV10": -1.11, "rev-vdW-DF2": -0.88, "optB88-vdW": -1.16, "spread": "0.28 eV (25%)"}, "vibrations": "calculated", "desorption": {"log10_prefactor_per_second_at_250_C": 16.8, "log10_rate_constant_per_second": {"r²SCAN+rVV10": [4.1, 6.6, 8.2], "rev-vdW-DF2": [6.8, 8.8, 10.0], "optB88-vdW": [3.6, 6.1, 7.8], "spread": [3.2, 2.7, 2.2]}}}, "fastest_reaction_by_r²SCAN+rVV10_at_250_C": {"equation": "Ru(EtCp)₂ → C₁₄H₁₇Ru* + H*, by C–H scission", "doubts": ["Some of these results are doubtful; see the notes after them."], "sort": "scission of one of its C–H bonds", "lengths_at_its_top_Å": {"C–H, parting": 1.61}, "bader_charge_of_the_gas's_atoms_at_its_end_e": -0.65, "barrier_eV": {"r²SCAN+rVV10": 1.07, "rev-vdW-DF2": 1.22, "optB88-vdW": 1.33, "spread": "0.26 eV (24%)"}, "top_eV": {"r²SCAN+rVV10": -0.04, "rev-vdW-DF2": 0.34, "optB88-vdW": 0.17, "spread": "0.38 eV"}, "reaction_energy_eV": {"r²SCAN+rVV10": -1.02, "rev-vdW-DF2": -0.47, "optB88-vdW": -0.62, "spread": "0.55 eV (54%)"}, "vibrations": "calculated and estimated", "log10_prefactor_per_second_at_250_C": 12.4, "notes_on_the_results": {"doubts": ["By r²SCAN+rVV10 at 250 °C its H could return within a second, so its rate holds only if that H is carried off.", "On its path the molecule comes near its periodic image, so the values include that contact."]}}, "log10_rate_of_the_fastest_reaction_per_site_per_second": {"r²SCAN+rVV10": [1.4, 1.3, 1.0], "rev-vdW-DF2": [-2.8, -2.4, -2.1], "optB88-vdW": [-1.5, -0.8, -0.7], "spread": [4.2, 3.7, 3.1]}, "other_reactions": [{"equation": "Ru(EtCp)₂ → Ru(EtCp)* + EtCp*", "doubts": ["Its top is the highest structure on the lowest way through all that DFT's search calculated, and may be no true saddle.", "Some of these results are doubtful; see the notes after them."], "r²SCAN+rVV10": {"top_eV": 0.21, "reaction_energy_eV": -0.8}, "notes_on_the_results": {"doubts": ["At 250 °C its product mostly falls back.", "On its path the molecule comes near its periodic image, so the values include that contact."]}}]}, "SiOCH": {"cell": "1.45 nm², 109 atoms before the gas, 1×1 k-points and 540 eV", "whole_molecule": {"held_by": "no bond or hydrogen bond, going by distances", "shortest_distances_Å": {"its C to the face's H": 2.1}, "bader_charge_of_the_bound_molecule_e": 0.03, "binding_energy_eV": {"r²SCAN+rVV10": -0.84, "rev-vdW-DF2": -0.77, "optB88-vdW": -1.1, "HSE06-D3(BJ)": -0.97, "ωB97M-V": -0.9, "spread": "0.33 eV (39%)"}, "vibrations": "calculated", "desorption": {"log10_prefactor_per_second_at_250_C": 17.3, "log10_rate_constant_per_second": {"r²SCAN+rVV10": [8.6, 10.3, 11.4], "rev-vdW-DF2": [9.3, 10.9, 11.9], "optB88-vdW": [5.5, 7.8, 9.3], "HSE06-D3(BJ)": [7.0, 9.0, 10.3], "ωB97M-V": [7.8, 9.6, 10.8], "spread": [3.8, 3.1, 2.6]}}}, "fastest_reaction_by_r²SCAN+rVV10_at_250_C": {"equation": "O–H* + Ru(EtCp)₂ → O–Ru(EtCp)* + EtCpH", "doubts": ["Some of these results are doubtful; see the notes after them."], "sort": "exchange of its EtCp with the face's O–H", "lengths_at_its_top_Å": {"O–H, parting": 1.24, "H–C, forming": 1.35, "Ru–O, forming": 2.17}, "barrier_eV": {"r²SCAN+rVV10": 2.02, "rev-vdW-DF2": 1.98, "optB88-vdW": 1.91, "HSE06-D3(BJ)": 2.21, "ωB97M-V": 2.35, "spread": "0.44 eV (22%)"}, "top_eV": {"r²SCAN+rVV10": 1.18, "rev-vdW-DF2": 1.2, "optB88-vdW": 0.81, "HSE06-D3(BJ)": 1.24, "ωB97M-V": 1.44, "spread": "0.63 eV (53%)"}, "reaction_energy_with_the_by_product_in_the_gas_eV": {"r²SCAN+rVV10": 1.98, "rev-vdW-DF2": 1.89, "optB88-vdW": 1.57, "HSE06-D3(BJ)": 1.96, "ωB97M-V": 2.02, "spread": "0.45 eV (23%)"}, "desorption_barrier_of_the_by_product_eV": {"r²SCAN+rVV10": 1.73, "rev-vdW-DF2": 1.62, "optB88-vdW": 1.71, "HSE06-D3(BJ)": 1.57, "ωB97M-V": 1.57, "spread": "0.16 eV (9%)"}, "vibrations": "calculated", "log10_prefactor_per_second_at_250_C": 12.2, "notes_on_the_results": {"doubts": ["A stretch of its way has no located saddle, and a higher one may lie there."]}}, "log10_rate_of_the_fastest_reaction_per_site_per_second": {"r²SCAN+rVV10": [-18.6, -14.5, -11.5], "rev-vdW-DF2": [-17.8, -13.6, -10.9], "optB88-vdW": [-13.9, -10.6, -8.3], "HSE06-D3(BJ)": [-18.7, -14.3, -11.4], "ωB97M-V": [-19.5, -15.1, -12.5], "spread": [5.6, 4.5, 4.2]}}}, "inhibitor_on_the_clean_surfaces": {"Cu(111)": {"cell": "0.88 nm², 64 atoms before the gas, 4×4 k-points and 510 eV", "whole_molecule": {"held_by": "no bond or hydrogen bond, going by distances", "shortest_distances_Å": {"its C to the face's Cu": 2.59}, "bader_charge_of_the_bound_molecule_e": 0.01, "binding_energy_eV": {"r²SCAN+rVV10": -1.32, "rev-vdW-DF2": -0.96, "optB88-vdW": -1.09, "spread": "0.36 eV (27%)"}, "vibrations": "calculated", "desorption": {"log10_prefactor_per_second_at_250_C": 17.3, "log10_rate_constant_per_second": {"r²SCAN+rVV10": [2.5, 5.4, 7.3], "rev-vdW-DF2": [6.9, 8.9, 10.2], "optB88-vdW": [5.2, 7.6, 9.1], "spread": [4.4, 3.5, 2.9]}}}, "fastest_reaction_by_r²SCAN+rVV10_at_250_C": {"equation": "PhNMe₂ → C₈H₁₀N* + H*, by C–H scission", "doubts": ["Some of these results are doubtful; see the notes after them."], "sort": "scission of one of its C–H bonds", "lengths_at_its_top_Å": {"C–H, parting": 1.9}, "bader_charge_of_the_gas's_atoms_at_its_end_e": -0.41, "barrier_eV": {"r²SCAN+rVV10": 1.17, "rev-vdW-DF2": 1.12, "optB88-vdW": 1.17, "spread": "0.05 eV (4%)"}, "top_eV": {"r²SCAN+rVV10": -0.15, "rev-vdW-DF2": 0.16, "optB88-vdW": 0.08, "spread": "0.31 eV (207%)"}, "reaction_energy_eV": {"r²SCAN+rVV10": -0.76, "rev-vdW-DF2": -0.33, "optB88-vdW": -0.42, "spread": "0.43 eV (57%)"}, "vibrations": "calculated", "log10_prefactor_per_second_at_250_C": 12.5, "notes_on_the_results": {"doubts": ["By r²SCAN+rVV10 at 250 °C its H could return within a second, so its rate holds only if that H is carried off.", "Its reaction energy is that of a lower form of the product, to which no way was calculated."]}}, "log10_rate_of_the_fastest_reaction_per_site_per_second": {"r²SCAN+rVV10": [0.3, 2.3, 2.2], "rev-vdW-DF2": [-0.6, -0.4, -0.3], "optB88-vdW": [0.1, 0.4, 0.4], "spread": [0.9, 2.7, 2.5]}}, "SiOCH": {"cell": "1.45 nm², 109 atoms before the gas, 1×1 k-points and 540 eV", "whole_molecule": {"held_by": "1 hydrogen bond between its N and the face's H", "shortest_distances_Å": {"its N to the face's H": 1.85}, "bader_charge_of_the_bound_molecule_e": 0.07, "binding_energy_eV": {"r²SCAN+rVV10": -0.89, "rev-vdW-DF2": -0.84, "optB88-vdW": -1.11, "HSE06-D3(BJ)": -0.98, "ωB97M-V": -0.98, "spread": "0.27 eV (30%)"}, "vibrations": "calculated", "desorption": {"log10_prefactor_per_second_at_250_C": 18.3, "log10_rate_constant_per_second": {"r²SCAN+rVV10": [8.9, 10.7, 11.9], "rev-vdW-DF2": [9.5, 11.2, 12.3], "optB88-vdW": [6.3, 8.6, 10.1], "HSE06-D3(BJ)": [7.8, 9.8, 11.1], "ωB97M-V": [7.8, 9.8, 11.2], "spread": [3.2, 2.6, 2.2]}}}, "reactions": "None was found, of the sorts that are searched."}}, "inhibitor_layers": {"Cu(111)": {"form": "a layer of C₈H₁₀N from PhNMe₂, held by C–Cu bonds (PhNMe₂ → C₈H₁₀N* + ½ H₂)", "molecules_in_the_cell": 3, "molecules_per_nm2": 2.0, "height_Å": 4.5, "bonds_to_the_face": {"C–Cu": {"for_each_molecule": 1.0, "mean_Å": 2.07}}, "share_of_the_face_hidden_from_above": 0.94, "widest_opening_from_above_Å": 1.3, "widest_opening_with_one_missing_Å": 6.4, "energy_of_adding_the_first_eV": {"r²SCAN+rVV10": -0.45, "rev-vdW-DF2": -0.14, "optB88-vdW": -0.26, "spread": "0.31 eV (69%)"}, "notes_on_the_results": {"doubts": ["By r²SCAN+rVV10 this form wouldn't be taken up in 100 s at 100 Pa and then stay for a second, between 100 and 300 °C, so the layer may not form.", "At 200 °C, with the inhibitor at 100 Pa and what it gives off at 0.1 Pa, this layer's free energy is about 0.8 eV a cell above that of the clean face, by r²SCAN+rVV10 and a lone molecule's thermal terms. So it would fill only with more of the inhibitor, or less of that gas."]}}, "SiOCH": {"no_layer": "No layer was built, since by r²SCAN+rVV10 the whole molecule leaves within a second even at 100 °C, and no reaction that was found would leave a lasting product within an hour at 1 kPa and up to 400 °C."}}, "precursor_on_a_full_layer": {"Cu(111)": "It wasn't calculated, since this layer isn't shown to stay at any of these temperatures, by any of the methods."}, "precursor_on_a_layer_with_one_molecule_missing": {"Cu(111)": "It wasn't calculated, since this layer isn't shown to stay at any of these temperatures, by any of the methods."}, "comparison": {"about": "These are calculated steps on ideal slabs, and no forecast of whether or where a film grows, even where the methods agree. A rule that we built on such steps called 22 of 50 published cases of selective deposition rightly (44%), where always saying “no selectivity” gets 25. What follows comes from the same states as the rates above. The precursor's uptake is how often an empty site gains it for at least a second. Where the bound molecule stays that long, every collision is assumed to count, less any that a calculated saddle before that state turns back. Otherwise it's the collisions times the chance of its likeliest reaction that leaves its central atom there. It has a range where a product can fall back or carry that atom off, or where the whole molecule, if it ignored its neighbours, would fill most sites but leaves within a second, as the further step that uses that state up takes a second or no time. Where r²SCAN+rVV10 has a by-product leave within that second, its calculated exit is the further step, and gives no range. By our own criterion the inhibitor stays where a lone molecule takes the layer's form within 100 s at 100 Pa, and then can't return to the gas within a second. A form that loses an H to a metal, or an acidic one to a bare metallic nitride's N or a metal's adsorbed O (whose hop to the metal is assumed), stays instead unless it's over 0.2 eV uphill in free energy, with that H adsorbed or gone as H₂ at 0.1 Pa, and always where we lack the H's energy. The layer is then taken to be complete, unless heat removes one of its molecules, or takes one over the top of a scission on a metal (other than a β hydrogen's), within a second, which may only thin it, and the precursor then has no rate. Nor has it where a form that wouldn't last crosses such a top, or loses one of two fragments other than H, sooner than it returns to the gas. Otherwise, where no form stays the surface is taken to be clean, though a few molecules may still break there, and where only another form does, whose layer wasn't calculated, the precursor has no rate. A layer is full by our own cut-off on what a further molecule gains, and a missing molecule's site is as it was before the inhibitor came. Further bonds, cross-links and reactions of a molecule's leftover ligands are left out, and only a few sorts of loss were searched. A form that has given off a by-product is assumed not to return, though on a hydroxylated oxide it might, by taking a neighbouring OH's proton.", "the_inhibitor's_fate": {"Cu(111)": {"r²SCAN+rVV10": ["doesn't stay", "doesn't stay", "doesn't stay"], "rev-vdW-DF2": ["doesn't stay", "doesn't stay", "doesn't stay"], "optB88-vdW": ["doesn't stay", "doesn't stay", "doesn't stay"]}, "SiOCH": {"r²SCAN+rVV10": ["doesn't stay", "doesn't stay", "doesn't stay"], "rev-vdW-DF2": ["doesn't stay", "doesn't stay", "doesn't stay"], "optB88-vdW": ["doesn't stay", "doesn't stay", "doesn't stay"], "HSE06-D3(BJ)": ["doesn't stay", "doesn't stay", "doesn't stay"], "ωB97M-V": ["doesn't stay", "doesn't stay", "doesn't stay"]}}, "log10_of_the_precursor's_uptake_on_Cu(111)_over_that_on_SiOCH": {"without the inhibitor": {"r²SCAN+rVV10": ["16.4 to 22.8", 15.8, 12.6], "rev-vdW-DF2": ["12.1 to 15.0", 11.2, 8.9], "optB88-vdW": ["9.4 to 18.1", 9.8, 7.6], "spread": [7.8, 6.0, 5.0]}}, "at_250_C": {"the inhibitor": "By r²SCAN+rVV10, on Cu(111) the inhibitor doesn't stay, and on SiOCH it doesn't stay.", "without the inhibitor": "By r²SCAN+rVV10, on Cu(111) the precursor is taken up by reacting (Ru(EtCp)₂ → C₁₄H₁₇Ru* + H*, by C–H scission), at about 10^1 s⁻¹. On Cu(111) that holds only if the H that it loses doesn't return. On SiOCH the precursor is taken up by reacting (O–H* + Ru(EtCp)₂ → O–Ru(EtCp)* + EtCpH), at under 10^-10 s⁻¹. On SiOCH part of that reaction's way has no calculated top, so the rate may be too high. Its calculated uptake is at least tenfold faster on Cu(111) by all 3 methods."}}, "run_times": {"about": "Measured hours of all the calculations that this pair draws on, most of which other records share. A card is a GPU.", "programs": ["dft", "dft", "PET-MAD-S 1.6.0", "simple-dftd3 1.7"], "r²SCAN+rVV10": {"core_hours": 1107.08, "card_hours": 0.04}, "rev-vdW-DF2": {"core_hours": 67.9}, "optB88-vdW": {"core_hours": 52.09}, "HSE06-D3(BJ)": {"core_hours": 0.09, "card_hours": 0.04}, "ωB97M-V": {"core_hours": 0.2, "card_hours": 0.09}, "searches, and other runs": {"core_hours": 211.93, "card_hours": 0.08}}}